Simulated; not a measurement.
{"formula": "Cs2WBrF6", "space_group": "C2/m", "property": "magnetic ground state among collinear orders", "method": {"name": "r²SCAN+U (U = 3 eV on W)", "program": "dft", "known_error": "On oxides and halides with a U in our tests, it told rightly whether a magnet has a net moment or is an antiferromagnet in 158 of 184, missed measured ordered moments by 0.3 μB on average, and gave an order to 10 of 11 that really have none. Its competing phases and elements may have used any of our builds. Put on one zero, their energies agreed within 0.13 meV per atom in nine of ten, but about one magnetic run in fifty ended in another state."}, "notes": ["The moments are spins alone, and a site's is that within a sphere whose radius is about 0.4 of its atom's shortest bond. That holds only a third to three quarters of a 4d or 5d ion's spin.", "A label such as F1 counts that element's sites, in the structure's order.", "The values with spin–orbit coupling rest on a further run, with no atom moved and the spins started along c. All the others leave it out.", "The gap in r²SCAN+U may be too narrow, but a U on Mo or W can also open a gap in a crystal that is really a metal.", "The magnetic orders were compared without spin–orbit coupling, which is strong on W, and can change which is lowest.", "A U can give moments to a compound with one d electron that really has none, as it does the metal SrVO₃, and VO₂, whose ions really pair."], "caution": "Some of these results are doubtful; see the notes after them.", "structure": {"cell": {"a": 10.917, "b": 5.658, "c": 8.205, "beta": 112.33}, "sites": [["Cs", "4i", 0.2245, 0, 0.6851], ["W", "2a", 0, 0, 0], ["Br", "2d", 0, 0.5, 0.5], ["F", "4i", 0.1115, 0, 0.248], ["F", "8j", 0.1108, 0.2287, 0.9591]], "relaxed_in": "r²SCAN+U (U = 3 eV on W)", "starting_structure": "a calculated one from the Alexandria database"}, "values": {"magnetic_order": "ferromagnetic", "kind_of_order_is_decided_in_this_method": false, "net_moment_μB_per_formula_unit": 1.0, "magnetisation_T": 0.05, "site_moments_μB": {"W": 0.44, "F1": 0.03}, "with_spin_orbit": {"sizes_of_spin_moments_μB": {"W": 0.43}, "net_spin_moment_μB_per_formula_unit": 0.97}, "without_it_on_the_same_k_points": {"sizes_of_spin_moments_μB": {"W": 0.44}, "net_spin_moment_μB_per_formula_unit": 1.0}}, "ground_state": {"method": "r²SCAN+U", "program": "dft", "energy_above_hull_meV_per_atom": 25}, "notes_on_the_results": {"notes": ["The lowest orders that were compared lie within 1 meV per magnetic atom of each other, so in this method the crystal would order only below about 10 K, if at all, unless other pairs of spins couple more strongly.", "The crystal's relaxation began in space group P-1 with 10 atoms in the primitive cell, and ended within 0.03 Å of the higher symmetry of space group C2/m.", "The magnetic order is undecided, since the lowest states are too close to rank with confidence. One of them has opposed spins and no net moment, and the values are for another.", "This is the lowest state found from seven collinear starts. With the two compared states relaxed and with the full k-points, the best other state, in which the share of W–W pairs that are opposed is none at 5.66 Å, none at 6.15 Å and all at 8.20 Å, lies within 0.1 meV per W of it.", "The electrons with a U may settle in several states, and this is the lowest that a search found in this cell."]}}